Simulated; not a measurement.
{"formula": "KLi4NbO5", "space_group": "P-1", "property": "infrared spectrum", "method": {"name": "r²SCAN, from the harmonic vibrations at Γ and the Born charges", "program": "dft", "known_error": "In our tests of r²SCAN on 200 measured infrared and Raman lines of 41 crystals, half of the frequencies were within 1.6% and nine in ten within 7%, soft ones worst, but no intensity was compared with a measurement."}, "notes": ["By symmetry, the optical modes are 33Ag, seen in Raman spectra alone; and 30Au, seen in infrared spectra alone.", "Only a few kinds of bond are examined in naming a mode's motion, so it may also stretch others.", "The lines are at their harmonic, transverse frequencies. Stability away from Γ wasn't calculated. Intensities are areas, averaged over directions and for a mole of the formula as it's written. A relative one has the largest as 100, and is null where symmetry forbids the line. Only the main shares of the kinetic energy are given.", "The remaining notes are on the crystal's structure and ground state.", "In a wide-gap oxide of Ti, V, Nb, Ta, Mo or W, the gap in r²SCAN is typically 0 to 15% below the measured edge of absorption, by our tests."], "values": {"infrared_active_lines": 30, "strongest_line_cm-1": 548, "its_intensity_km_per_mol": 750, "total_intensity_km_per_mol": 7351, "highest_polar_longitudinal_frequency_cm-1": 816, "lines": [{"frequency_cm-1": 89, "symmetry": "Au", "relative_intensity": 7, "raman_active": false, "kinetic_energy": "K 82%"}, {"frequency_cm-1": 94, "symmetry": "Ag", "relative_intensity": null, "raman_active": true, "kinetic_energy": "K 75%"}, {"frequency_cm-1": 107, "symmetry": "Ag", "relative_intensity": null, "raman_active": true, "kinetic_energy": "K 84%"}, {"frequency_cm-1": 113, "symmetry": "Ag", "relative_intensity": null, "raman_active": true, "kinetic_energy": "Nb 61%, O 29%", "motion": "shifts NbO₅ groups"}, {"frequency_cm-1": 117, "symmetry": "Ag", "relative_intensity": null, "raman_active": true, "kinetic_energy": "O 59%, K 17%, Nb 15%"}, {"frequency_cm-1": 120, "symmetry": "Au", "relative_intensity": 7, "raman_active": false, "kinetic_energy": "K 82%"}, {"frequency_cm-1": 134, "symmetry": "Ag", "relative_intensity": null, "raman_active": true, "kinetic_energy": "O 53%, Nb 34%"}, {"frequency_cm-1": 145, "symmetry": "Au", "relative_intensity": 23, "raman_active": false, "kinetic_energy": "K 71%, O 24%"}, {"frequency_cm-1": 159, "symmetry": "Ag", "relative_intensity": null, "raman_active": true, "kinetic_energy": "O 69%"}, {"frequency_cm-1": 159, "symmetry": "Au", "relative_intensity": 13, "raman_active": false, "kinetic_energy": "O 90%", "motion": "turns NbO₅ groups"}, {"frequency_cm-1": 177, "symmetry": "Ag", "relative_intensity": null, "raman_active": true, "kinetic_energy": "K 85%"}, {"frequency_cm-1": 196, "symmetry": "Au", "relative_intensity": 9, "raman_active": false, "kinetic_energy": "O 75%"}, {"frequency_cm-1": 215, "symmetry": "Au", "relative_intensity": 6, "raman_active": false, "kinetic_energy": "O 65%, Li 20%"}, {"frequency_cm-1": 223, "symmetry": "Ag", "relative_intensity": null, "raman_active": true, "kinetic_energy": "O 42%, Nb 36%, Li 21%"}, {"frequency_cm-1": 246, "symmetry": "Au", "relative_intensity": 8, "raman_active": false, "kinetic_energy": "O 73%, Li 18%"}, {"frequency_cm-1": 260, "symmetry": "Ag", "relative_intensity": null, "raman_active": true, "kinetic_energy": "O 55%, Nb 36%"}, {"frequency_cm-1": 266, "symmetry": "Au", "relative_intensity": 28, "raman_active": false, "kinetic_energy": "O 57%, Li 30%"}, {"frequency_cm-1": 274, "symmetry": "Ag", "relative_intensity": null, "raman_active": true, "kinetic_energy": "O 84%", "motion": "bends NbO₅ groups"}, {"frequency_cm-1": 290, "symmetry": "Au", "relative_intensity": 6, "raman_active": false, "kinetic_energy": "O 53%, Li 29%, Nb 18%", "motion": "bends NbO₅ groups"}, {"frequency_cm-1": 304, "symmetry": "Au", "relative_intensity": 27, "raman_active": false, "kinetic_energy": "Li 43%, Nb 33%, O 23%"}, {"frequency_cm-1": 312, "symmetry": "Ag", "relative_intensity": null, "raman_active": true, "kinetic_energy": "O 67%, Li 31%"}, {"frequency_cm-1": 316, "symmetry": "Ag", "relative_intensity": null, "raman_active": true, "kinetic_energy": "O 76%, Li 21%", "motion": "bends NbO₅ groups"}, {"frequency_cm-1": 328, "symmetry": "Au", "relative_intensity": 21, "raman_active": false, "kinetic_energy": "O 50%, Li 45%"}, {"frequency_cm-1": 347, "symmetry": "Ag", "relative_intensity": null, "raman_active": true, "kinetic_energy": "O 57%, Li 43%"}, {"frequency_cm-1": 354, "symmetry": "Au", "relative_intensity": 40, "raman_active": false, "kinetic_energy": "O 68%, Li 21%", "motion": "bends NbO₅ groups"}, {"frequency_cm-1": 359, "symmetry": "Ag", "relative_intensity": null, "raman_active": true, "kinetic_energy": "Li 64%, O 30%"}, {"frequency_cm-1": 367, "symmetry": "Au", "relative_intensity": 12, "raman_active": false, "kinetic_energy": "O 60%, Li 36%"}, {"frequency_cm-1": 372, "symmetry": "Ag", "relative_intensity": null, "raman_active": true, "kinetic_energy": "O 59%, Li 37%", "motion": "bends NbO₅ groups"}, {"frequency_cm-1": 374, "symmetry": "Ag", "relative_intensity": null, "raman_active": true, "kinetic_energy": "Li 51%, O 46%"}, {"frequency_cm-1": 389, "symmetry": "Ag", "relative_intensity": null, "raman_active": true, "kinetic_energy": "Li 61%, O 37%"}, {"frequency_cm-1": 397, "symmetry": "Au", "relative_intensity": 39, "raman_active": false, "kinetic_energy": "Li 56%, O 42%"}, {"frequency_cm-1": 408, "symmetry": "Au", "relative_intensity": 69, "raman_active": false, "kinetic_energy": "Li 64%, O 34%"}, {"frequency_cm-1": 414, "symmetry": "Au", "relative_intensity": 63, "raman_active": false, "kinetic_energy": "Li 66%, O 33%"}, {"frequency_cm-1": 416, "symmetry": "Ag", "relative_intensity": null, "raman_active": true, "kinetic_energy": "Li 73%, O 23%"}, {"frequency_cm-1": 432, "symmetry": "Ag", "relative_intensity": null, "raman_active": true, "kinetic_energy": "O 57%, Li 41%"}, {"frequency_cm-1": 439, "symmetry": "Au", "relative_intensity": 25, "raman_active": false, "kinetic_energy": "Li 67%, O 32%"}, {"frequency_cm-1": 442, "symmetry": "Au", "relative_intensity": 11, "raman_active": false, "kinetic_energy": "Li 65%, O 34%"}, {"frequency_cm-1": 444, "symmetry": "Ag", "relative_intensity": null, "raman_active": true, "kinetic_energy": "Li 73%, O 24%"}, {"frequency_cm-1": 449, "symmetry": "Ag", "relative_intensity": null, "raman_active": true, "kinetic_energy": "Li 66%, O 29%"}, {"frequency_cm-1": 460, "symmetry": "Au", "relative_intensity": 22, "raman_active": false, "kinetic_energy": "Li 72%, O 23%"}, {"frequency_cm-1": 466, "symmetry": "Ag", "relative_intensity": null, "raman_active": true, "kinetic_energy": "Li 84%"}, {"frequency_cm-1": 479, "symmetry": "Au", "relative_intensity": 37, "raman_active": false, "kinetic_energy": "Li 60%, O 39%"}, {"frequency_cm-1": 485, "symmetry": "Ag", "relative_intensity": null, "raman_active": true, "kinetic_energy": "Li 74%, O 23%"}, {"frequency_cm-1": 492, "symmetry": "Au", "relative_intensity": 73, "raman_active": false, "kinetic_energy": "Li 68%, O 30%"}, {"frequency_cm-1": 499, "symmetry": "Ag", "relative_intensity": null, "raman_active": true, "kinetic_energy": "O 78%, Li 21%"}, {"frequency_cm-1": 499, "symmetry": "Au", "relative_intensity": 16, "raman_active": false, "kinetic_energy": "Li 58%, O 41%"}, {"frequency_cm-1": 506, "symmetry": "Ag", "relative_intensity": null, "raman_active": true, "kinetic_energy": "O 53%, Li 46%"}, {"frequency_cm-1": 508, "symmetry": "Au", "relative_intensity": 17, "raman_active": false, "kinetic_energy": "Li 57%, O 42%"}, {"frequency_cm-1": 537, "symmetry": "Ag", "relative_intensity": null, "raman_active": true, "kinetic_energy": "O 63%, Li 36%"}, {"frequency_cm-1": 548, "symmetry": "Au", "relative_intensity": 100, "raman_active": false, "kinetic_energy": "Li 63%, O 35%"}, {"frequency_cm-1": 569, "symmetry": "Au", "relative_intensity": 14, "raman_active": false, "kinetic_energy": "Li 66%, O 31%"}, {"frequency_cm-1": 574, "symmetry": "Ag", "relative_intensity": null, "raman_active": true, "kinetic_energy": "Li 87%"}, {"frequency_cm-1": 583, "symmetry": "Ag", "relative_intensity": null, "raman_active": true, "kinetic_energy": "Li 69%, O 31%"}, {"frequency_cm-1": 592, "symmetry": "Au", "relative_intensity": 77, "raman_active": false, "kinetic_energy": "O 65%, Li 34%", "motion": "stretches Nb–O antisymmetrically"}, {"frequency_cm-1": 595, "symmetry": "Ag", "relative_intensity": null, "raman_active": true, "kinetic_energy": "O 71%, Li 27%", "motion": "stretches Nb–O antisymmetrically"}, {"frequency_cm-1": 624, "symmetry": "Au", "relative_intensity": 65, "raman_active": false, "kinetic_energy": "O 45%, Li 45%"}, {"frequency_cm-1": 630, "symmetry": "Ag", "relative_intensity": null, "raman_active": true, "kinetic_energy": "Li 67%, O 25%"}, {"frequency_cm-1": 650, "symmetry": "Au", "relative_intensity": 62, "raman_active": false, "kinetic_energy": "O 49%, Li 41%"}, {"frequency_cm-1": 656, "symmetry": "Ag", "relative_intensity": null, "raman_active": true, "kinetic_energy": "Li 49%, O 41%"}, {"frequency_cm-1": 680, "symmetry": "Ag", "relative_intensity": null, "raman_active": true, "kinetic_energy": "O 80%", "motion": "stretches Nb–O"}, {"frequency_cm-1": 684, "symmetry": "Au", "relative_intensity": 69, "raman_active": false, "kinetic_energy": "O 73%", "motion": "stretches Nb–O antisymmetrically"}, {"frequency_cm-1": 771, "symmetry": "Au", "relative_intensity": 16, "raman_active": false, "kinetic_energy": "O 95%", "motion": "stretches Nb–O symmetrically"}, {"frequency_cm-1": 818, "symmetry": "Ag", "relative_intensity": null, "raman_active": true, "kinetic_energy": "O 88%", "motion": "stretches Nb–O"}]}, "structure": {"cell": {"a": 5.774, "b": 5.886, "c": 8.212, "alpha": 88.22, "beta": 79.08, "gamma": 60.74}, "sites": [["K", "2i", 0.1139, 0.237, 0.0829], ["Li", "2i", 0.0952, 0.6107, 0.4159], ["Li", "2i", 0.1603, -0.0018, 0.3788], ["Li", "2i", 0.3859, 0.6637, 0.1142], ["Li", "2i", 0.4079, 0.3956, 0.602], ["Nb", "2i", 0.3558, 0.9396, 0.6988], ["O", "2i", 0.0221, 0.8158, 0.2257], ["O", "2i", 0.2408, 0.7562, 0.553], ["O", "2i", 0.2799, 0.2351, 0.4659], ["O", "2i", 0.424, 0.7125, 0.869], ["O", "2i", 0.474, 0.1649, 0.7785]], "relaxed_in": "r²SCAN", "starting_structure": "a calculated one from the Materials Project"}, "ground_state": {"method": "r²SCAN", "program": "dft", "energy_above_hull_meV_per_atom": 0, "magnetic_order": "none"}, "notes_on_the_results": {"notes": ["The Born charges, as means over directions and each element's atoms, are 1.20 for K, 1.05 for Li, 4.85 for Nb and −2.05 for O. A line's dipole needn't follow from the mean Born charges, since their principal values run from 0.54 to 1.41 for Li and from −3.46 to −1.26 for O."]}, "run_times": {"this_property": ["r²SCAN DFPT Γ-point phonons, permittivity and Born charges with their ground state (22 atoms, 48 k-points, further k-points of its own for the field's response): 42 s on 16 vCPUs (AMD EPYC)."]}}